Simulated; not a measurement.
{"formula": "CaMg7Ag5", "space_group": "Imm2", "property": "optical response and colour of a metal", "method": {"name": "r²SCAN", "program": "dft", "known_error": "In our tests on 21 metals, its reflectance near 633 nm missed the measured one by 4 percentage points in the median, but by 19 to 28 in copper, TiN and AuAl₂, and in an earlier test by 38 in VN."}, "notes": ["The spectrum is that of independent particles, without local fields or spin–orbit coupling. The free electrons' damping isn't calculated, but taken as 0.1 eV. The transitions between bands are smeared by 0.1 eV, and their lifetimes, which would smooth peaks and dips, are left out.", "A reflectance is a flat surface's at normal incidence, and the colour is that of its mirror reflection in daylight. They and ε are means over polarisations. The film is free-standing and has that mean ε, and the sunlight is AM1.5G. The sphere is far smaller than the wavelength, and a value for a range is a mean over photon energy.", "r²SCAN puts the filled d bands of Ag too high, so any transitions from them begin too low, in a true metal by some tenths of an eV.", "The lowest plasmon is taken as the first energy at which ε₁ rises through zero with an ε₂ under 2, or under 5 if that zero is sharp. The strongest peak of energy loss can lie far higher. Over 8 eV ε₁ often grazes zero, so the plasmon can be many eV wide, and another zero could have counted. Its energy hasn't been tested against measurement."], "values": {"unscreened_plasma_energy_of_free_electrons_eV": 5.22, "least_unscreened_plasma_energy_over_polarisations_eV": 4.83, "polarisation_of_plasmon_and_onset": "along c", "lowest_plasmon_eV": 9.19, "interband_onset_eV": null, "reflectance_percent": {"450 nm": 70, "550 nm": 82, "633 nm": 86, "650 nm": 87}, "permittivity_at_633_nm": {"ε1": -18, "ε2": 6.6}, "interband_ε2": {"0.5 eV": 149, "0.75 eV": 60, "1 eV": 42, "1.25 eV": 20, "1.5 eV": 12, "2 eV": 5.9, "3 eV": 4.9, "5 eV": 2.7}, "plasmonic_quality_−ε1/ε2_at_633_nm": 2.8, "colour_CIELAB": {"L*": 93, "a*": -1, "b*": 9, "C*": 9}, "sunlight_absorbed_by_an_opaque_piece_percent": 16, "daylight_through_a_10_nm_film_percent": 41, "width_of_hyperbolic_range_eV": 0.0, "absorption_of_a_small_sphere_in_water_um2_per_um3": {"400 to 700 nm": 23, "700 to 1350 nm": 1.6}, "mean_interband_ε2_from_800_to_2500_nm": 46}, "structure": {"cell": {"a": 5.62, "b": 9.811, "c": 9.698}, "sites": [["Ca", "2a", 0, 0, 0], ["Mg", "2a", 0, 0, 0.3368], ["Mg", "2a", 0, 0, 0.6486], ["Mg", "2b", 0, 0.5, 0.2716], ["Mg", "4d", 0, 0.2928, 0.5021], ["Mg", "4d", 0, 0.3467, 0.986], ["Ag", "2b", 0, 0.5, 0.7143], ["Ag", "8e", 0.2486, 0.2545, 0.2471]], "relaxed_in": "r²SCAN", "starting_structure": "a calculated one from the Alexandria database"}, "ground_state": {"method": "r²SCAN", "program": "dft", "energy_above_hull_meV_per_atom": 30, "magnetic_order": "none"}, "notes_on_the_results": {"notes": ["The free electrons' plasma energy is 5.22 eV (4.8 along a, 5.2 along b and 5.6 along c). The plasmon is given for light polarised along c, where the crystal conducts best. With the transitions between bands, the lowest plasmon lies at 9.19 eV, where that polarisation's ε₁ rises through zero and ε₂, with the free electrons' part, is 0.74.", "For light polarised along c, the ε₂ of the transitions between bands is already over 1 at 0.3 eV, the lowest energy that is looked at, so no onset is given. A clear window, in which it stays under 1 just above the plasmon, is looked for only where the plasmon lies under 5 eV.", "The absorption of a small sphere of it in water has no strong, clear peak between 0.5 and 5 eV, but rises to 163 μm² per μm³ by 5 eV. The sphere's plasmon needs ε₁ near −3.5 and a small ε₂."]}, "run_times": {"this_property": ["r²SCAN single point with independent-particle optics (13 atoms, 256 k-points, 128-point k-mesh for the optics, 171 bands, k·p interpolation between the k-points): 3.2 min on 4 vCPUs (AMD EPYC)."]}}